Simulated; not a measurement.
{"formula": "RbMnIBr2", "space_group": "P2_1/m", "property": "magnetic ground state among collinear orders", "method": {"name": "r²SCAN+U+rVV10 (U = 1.7 eV on Mn)", "program": "dft", "known_error": "On oxides and halides with a U in our tests, it told rightly whether a magnet has a net moment or is an antiferromagnet in 158 of 184, missed measured ordered moments by 0.3 μB on average, and gave an order to 10 of 11 that really have none. Its competing phases and elements may have used any of our builds. Put on one zero, their energies agreed within 0.13 meV per atom in nine of ten, but about one magnetic run in fifty ended in another state."}, "notes": ["The moments are spins alone, and a site's is that within a sphere whose radius is about 0.4 of its atom's shortest bond.", "The values with spin–orbit coupling rest on a further run, with no atom moved and the spins started along c. All the others leave it out.", "In our tests on five chlorides and bromides, the gap in r²SCAN with a U was up to 1.5 eV too narrow.", "With spin–orbit coupling a gap in r²SCAN+U+rVV10 is usually too narrow, so it needn't be nearer the real one than the gap without."], "caution": "Some of these results are doubtful; see the notes after them.", "structure": {"cell": {"a": 8.097, "b": 5.777, "c": 7.654, "beta": 82.78}, "sites": [["Rb", "2e", 0.1086, 0.25, 0.2991], ["Mn", "2e", 0.4643, 0.25, 0.8201], ["I", "2e", 0.1339, 0.25, 0.8036], ["Br", "2e", 0.5312, 0.25, 0.1387], ["Br", "2e", 0.7003, 0.25, 0.5813]], "relaxed_in": "r²SCAN+U+rVV10 (U = 1.7 eV on Mn)", "starting_structure": "a calculated one from the Alexandria database"}, "values": {"magnetic_order": "antiferromagnetic", "kind_of_order_is_decided_in_this_method": true, "net_moment_μB_per_formula_unit": 0.0, "site_moments_μB": {"Mn": [4.42, -4.42]}, "with_spin_orbit": {"sizes_of_spin_moments_μB": {"Mn": 4.42}}, "without_it_on_the_same_k_points": {"sizes_of_spin_moments_μB": {"Mn": 4.42}}, "list_of_orders": [{"order": "the ground state's order (spins opposed in half of the Mn–Mn pairs at 4.09 Å, half at 5.65 Å, all at 5.79 Å and none at 8.09 Å)", "energy_meV_per_magnetic_atom": -11.9}, {"order": "spins opposed in half of the Mn–Mn pairs at 4.09 Å, half at 5.65 Å, all at 5.79 Å and all at 8.09 Å", "energy_meV_per_magnetic_atom": -11.9}, {"order": "spins opposed in all of the Mn–Mn pairs at 4.09 Å, all at 5.65 Å, none at 5.79 Å and all at 8.09 Å", "energy_meV_per_magnetic_atom": -1.4}, {"order": "spins opposed in all of the Mn–Mn pairs at 4.09 Å, all at 5.65 Å, none at 5.79 Å and none at 8.09 Å", "energy_meV_per_magnetic_atom": -1.3}, {"order": "parallel spins", "energy_meV_per_magnetic_atom": 0}]}, "ground_state": {"method": "r²SCAN+U+rVV10", "program": "dft", "energy_above_hull_meV_per_atom": 55}, "notes_on_the_results": {"notes": ["By their coarse meshes of k-points, the list's energies can be several meV off.", "The crystal's relaxation moved far from the starting structure.", "Spins are opposed in half of the Mn–Mn pairs at 4.08 Å and in half at 5.66 Å. The pairs that Br bridges at over 140° are Mn–Br–Mn at 5.78 Å (167°), all opposed.", "This is the lowest state found from 15 collinear starts. The list's distances and energies, per Mn, are from rougher runs with fewer k-points, on the structure relaxed from parallel spins. With the two compared states relaxed and with the full k-points, this state lies 12.1 meV per Mn below parallel spins. The list leaves out further states, from −1.2 up."]}}